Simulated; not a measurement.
{"formula": "LaRhGa6", "space_group": "P4/mmm", "property": "electric field gradients and quadrupole couplings", "method": {"name": "r²SCAN", "program": "dft", "known_error": "In our tests on 74 crystals, 83 quadrupole couplings of various elements lay typically 10% from the measured ones, and within 25% four times in five, though small ones can be far off."}, "notes": ["The gradients are for atoms at rest. Vzz is the tensor's principal value of largest size. A coupling is the size of eQVzz/h, for the isotope's tabulated quadrupole moment Q (Stone, IAEA, INDC(NDS)-0833, 2021). A site's number counts its element's sites in the structure's order."], "caution": "Some of these results are doubtful; see the notes after them.", "values": {"sites": {"La": {"Vzz_1e21_V_per_m2": 6.22, "asymmetry": 0.0, "isotope": "139La", "quadrupole_coupling_size_MHz": 31.0, "highest_NQR_line_MHz": 6.64}, "Rh": {"Vzz_1e21_V_per_m2": 0.61, "asymmetry": 0.0}, "Ga1": {"Vzz_1e21_V_per_m2": -1.66, "asymmetry": 0.0, "Vzz_axis": "along c (towards a neighbouring Ga)", "isotope": "69Ga", "quadrupole_coupling_size_MHz": 6.85, "highest_NQR_line_MHz": 3.42}, "Ga2": {"Vzz_1e21_V_per_m2": 7.36, "asymmetry": 0.11, "Vzz_axis": "at right angles to c", "isotope": "69Ga", "quadrupole_coupling_size_MHz": 30.4, "highest_NQR_line_MHz": 15.3}}}, "structure": {"cell": {"a": 4.312, "c": 8.053}, "sites": [["La", "1a", 0, 0, 0], ["Rh", "1b", 0, 0, 0.5], ["Ga", "2h", 0.5, 0.5, 0.1508], ["Ga", "4i", 0, 0.5, 0.3333]], "relaxed_in": "r²SCAN", "starting_structure": "a calculated one from the Open Quantum Materials Database"}, "ground_state": {"method": "r²SCAN", "program": "dft", "energy_above_hull_meV_per_atom": 0, "magnetic_order": "none"}, "notes_on_the_results": {"notes": ["By Löwdin's projections, Ga1's p orbital along the axis of Vzz holds 0.76 electrons, and the two across it 0.76 each on average; Ga2's p orbital along the axis of Vzz holds 0.57 electrons, and the two across it 0.72 each on average. These counts move charge from anions to cations, so they compare only between sites with like neighbours, and to about 0.03 electron. In our tests an imbalance of under 0.2 electron followed the gradient poorly.", "At La and Rh, a coarser mesh of k-points may change the gradient by up to a quarter, or by 0.04 × 10²¹ V/m² where it is small."]}, "run_times": {"this_property": ["r²SCAN single point with electric field gradients (8 atoms, 2,700 k-points): 15 s on 16 vCPUs (AMD EPYC).", "r²SCAN single point with electric field gradients (8 atoms, 1,210 k-points): 24 s on 4 vCPUs (AMD EPYC).", "r²SCAN single point (8 atoms, 576 k-points): 24 s on 4 vCPUs (AMD EPYC).", "Together these used 7.2 vCPU-minutes."]}}